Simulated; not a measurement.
{"formula": "Ce5O4N", "space_group": "I4/m", "property": "band gap", "method": {"name": "HSE06, without phonons or spin–orbit coupling", "program": "dft", "known_error": "In our tests HSE06 left no gap in two magnets that are measured to have one of about 1 eV or more."}, "notes": ["The calculation keeps the crystal's symmetry, so it could miss a gap that needs orbitals or charges to order, or atoms to pair.", "The remaining notes are on the crystal's structure and ground state.", "r²SCAN leaves the 4f electron of trivalent Ce at the Fermi level, which can make an insulator a metal. A partly filled 4f shell has several states in r²SCAN, and a calculation can end in one that is up to 0.1 eV per atom above the lowest.", "Without a U, r²SCAN can turn an insulating oxide or halide with moments into a metal.", "r²SCAN can give a metal moments that are too large, or that the real one lacks, and can choose the wrong order."], "caution": "Some of these results are doubtful; see the notes after them.", "structure": {"cell": {"a": 7.956, "c": 5.034}, "sites": [["Ce", "2a", 0, 0, 0], ["Ce", "8h", 0.2022, 0.4017, 0], ["O", "8h", 0.1021, 0.7014, 0], ["N", "2b", 0, 0, 0.5]], "relaxed_in": "r²SCAN", "starting_structure": "a calculated one from the Alexandria database"}, "values": {"band_gap_eV": 0.0, "sizes_of_the_largest_moments_within_atomic_spheres_μB": {"Ce": 0.93}}, "ground_state": {"method": "r²SCAN", "program": "dft", "energy_above_hull_meV_per_atom": 1, "band_gap_eV": 0.0, "magnetic_order": "antiferromagnetic"}, "notes_on_the_results": {"notes": ["HSE06's state is the lower of two that were found with the d or f orbitals filled differently, by 2 meV per atom."]}, "run_times": {"this_property": ["HSE06 single point with band energies, 2 runs (20 atoms, 60 k-points, bands at 16 k-points, spin-polarised): 15 to 50 min each on 32 vCPUs.", "PBEsol+U single point, 2 runs (20 atoms, 12 k-points, spin-polarised): 44 s to 2.1 min each on 4 vCPUs (Intel Xeon).", "PBEsol+U search for the lowest filling of the orbitals (20 atoms, 12 k-points, spin-polarised, light settings): 79 s on 4 vCPUs (Intel Xeon).", "Together these used 35 vCPU-hours."]}}